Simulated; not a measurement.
{"formula": "Ca3Ir4Ge4", "space_group": "I-43m", "property": "surface energy and work function", "of": {"face": "(1 1 0)", "terminations": ["Ir, with Ge at 0.56 Å beneath it as cut", "CaIr2Ge2, with Ir at 1.44 Å beneath it as cut"]}, "method": {"name": "r²SCAN on a slab", "program": "dft", "known_error": "In our r²SCAN tests, work functions were 0.2 eV too low on average and up to 0.7 (37 faces of 16 crystals), and five elements' mean surface energies within 21% of measurement; compounds' are untested."}, "notes": ["The surface stress is rough: in our test on one face of a metal, it went from 0.8 to 1.9 N/m with the mesh and the thickness.", "The slab's two sides differ, so its energy and stress are their means, and any pair of numbers is in the order of the terminations.", "The slab is bare and stoichiometric. A learned potential (PET-OMat) chose its cut and starting positions, from which r²SCAN relaxed it, with its middle held. A reconstruction may have been missed, and no other thickness was tried.", "The values leave out spin–orbit coupling."], "values": {"mean_surface_energy_J_per_m2": 1.32, "work_function_eV": [3.98, 3.89], "mean_tensile_surface_stress_averaged_over_directions_N_per_m": 0.7, "outer_atoms_move_out_from_slab_middle_A": [{"Ir": -0.25}, {"Ca": 0.08, "Ir": -0.21, "Ge": -0.01}]}, "structure": {"cell": {"a": 7.582}, "sites": [["Ca", "6b", 0, 0.5, 0.5], ["Ir", "8c", 0.1345, 0.1345, 0.1345], ["Ge", "8c", 0.3131, 0.3131, 0.3131]], "relaxed_in": "r²SCAN", "starting_structure": "a calculated one from the Materials Project", "slab": {"atoms": 22, "thickness_A": 10.7, "surface_cell": {"a": 6.57, "b": 6.57, "gamma": 109.5}}}, "ground_state": {"method": "r²SCAN", "program": "dft", "energy_above_hull_meV_per_atom": 0, "magnetic_order": "none"}, "notes_on_the_results": {"notes": ["The cut breaks 9.8 Ir–Ge (2.50 Å), 7.4 Ca–Ge (3.11 Å), 7.4 Ca–Ir (3.12 Å), 7.4 Ir–Ir (2.88 Å) and 4.9 Ca–Ca (3.79 Å) bonds per nm², besides 7.4 Ca–Ge (3.64 Å) contacts, for the two new faces together.", "Another cut of this face gives 1.41 J/m²."]}, "run_times": {"this_property": ["The learned potential PET-OMat, first guess at the structure, which DFT may not use (11 atoms): 10 s on 4 vCPUs (AMD EPYC).", "The learned potential PET-OMat, screening and relaxations of candidate slabs, 4 runs (at most 112 atoms): from 79 s (1 face) to 4.6 min (7 faces) on 16 vCPUs, summing to 11 min.", "r²SCAN relaxation in a fixed cell (22 atoms, 36 k-points, cell with vacuum, 5 steps): 2.3 min on 4 vCPUs (Intel Xeon Platinum 8488C).", "r²SCAN relaxation in a fixed cell (33 atoms, 25 k-points, cell with vacuum, 5 steps): 5 s on one H100 GPU.", "r²SCAN relaxation in a fixed cell (66 atoms, 15 k-points, cell with vacuum, 6 steps): 2.3 min on 16 vCPUs (AMD EPYC 9R45).", "r²SCAN single point, 3 runs: from 2.2 min (11 atoms, 1,152 k-points) to 3.8 min (22 atoms, 81 k-points, cell with vacuum) on 4 vCPUs (Intel Xeon), summing to 8.4 min.", "r²SCAN single point, 3 runs: from 45 s (33 atoms, 64 k-points, cell with vacuum) to 3.4 min (66 atoms, 32 k-points, cell with vacuum) on 16 vCPUs (AMD EPYC), summing to 5.9 min.", "r²SCAN single point (11 atoms, 1,134 k-points): 5 s on one H100 GPU.", "r²SCAN relaxation in a fixed cell, 3 runs (44 atoms, cell with vacuum, 6 steps): from 2.5 min (20 k-points) to 2.9 min (24 k-points) on 16 vCPUs (Intel Xeon), summing to 8.2 min.", "r²SCAN single point, 4 runs: from 83 s (44 atoms, 48 k-points, cell with vacuum) to 3.1 min (44 atoms, 54 k-points, cell with vacuum) on 16 vCPUs, summing to 9.2 min.", "Together these used 10 vCPU-hours and 10 s of an H100.", "These runs were for 6 cuts of its faces together."]}}